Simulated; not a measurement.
{"formula": "Ce3Al4Si6", "space_group": "P-3m1", "property": "Bader charges", "method": {"name": "r²SCAN, with Bader's analysis of the density", "program": "our DFT code", "known_error": "In our tests on over 100 crystals, our DFT code's and VASP's mean charges of an element differed by 0.01 e in the median, and by about 0.3 e at most, in perchlorates, where our DFT code's match a calculation with all the electrons."}, "notes": ["Sites are numbered by element in the order of the structure's list, and are given only where an element's atoms differ by 0.05 e or more.", "A Bader charge is not an oxidation state: in a salt it's usually smaller, and in an alloy it also counts how the atoms share the space.", "Our own script averages the atoms' charges, and gives any maximum of the density on a bond between two like atoms of a non-metal or metalloid to those atoms.", "Electrons between the atoms, as in an electride, count as an atom's unless the density has a maximum there.", "The remaining notes are on the crystal's structure and ground state.", "r²SCAN leaves the 4f electron of trivalent Ce at the Fermi level, which can make an insulator a metal. A partly filled 4f shell has several states in r²SCAN, and a calculation can end in one that is up to 0.1 eV per atom above the lowest.", "r²SCAN can give a metal moments that are too large, or that the real one lacks, and can choose the wrong order."], "caution": "The crystal's structure or ground state is in some doubt; see the notes after the results.", "structure": {"cell": {"a": 4.167, "c": 18.148}, "sites": [["Ce", "1a", 0, 0, 0], ["Ce", "2c", 0, 0, 0.3888], ["Al", "2d", "1/3", "2/3", 0.1413], ["Al", "2d", "1/3", "2/3", 0.7557], ["Si", "2d", "1/3", "2/3", 0.2813], ["Si", "2d", "1/3", "2/3", 0.5038], ["Si", "2d", "1/3", "2/3", 0.8964]], "relaxed_in": "r²SCAN", "starting_structure": "a calculated one from the Materials Project"}, "values": {"mean_charges_e": {"Ce": 1.39, "Al": 1.81, "Si": -1.9}, "charges_of_unlike_sites_e": {"Si1": -2.45, "Si2": -0.77, "Si3": -2.49}, "mean_basin_volumes_Å3": {"Ce": 21.8, "Al": 8.4, "Si": 29.0}}, "ground_state": {"method": "r²SCAN", "program": "our DFT code", "energy_above_hull_meV_per_atom": 0, "magnetic_order": "ferromagnetic", "kind_of_order_is_decided_in_this_method": false}, "notes_on_the_results": {"notes": ["The remaining notes are on the crystal's structure and ground state.", "The magnetic order is undecided, since the lowest states are too close to rank with confidence.", "A distortion to a lower symmetry shifts atoms by up to 0.01 Å, which is averaged out in the structure that is given."]}, "run_times": {"this_property": ["Our DFT code, r²SCAN single point with Bader charges (26 atoms, 160 k-points, spin-polarised): 9.2 min on 16 vCPUs (AMD EPYC)."]}}